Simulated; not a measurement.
{"formula": "Sc5ZrIn4", "space_group": "P4/mmm", "property": "a calculation that gave no result", "of": {"calculation": "magnetocrystalline anisotropy", "settings": {"functional": "r2SCAN", "self-consistent": false}}, "method": {"name": "magnetocrystalline anisotropy, for the crystal as relaxed in r²SCAN", "program": "dft"}, "notes": ["The remaining notes are on the crystal's structure and ground state.", "r²SCAN can give a metal moments that are too large, or that the real one lacks, and can choose the wrong order."], "caution": "The crystal's structure or ground state is in some doubt; see the notes after the results.", "structure": {"cell": {"a": 3.195, "c": 22.164}, "sites": [["Sc", "1a", 0, 0, 0], ["Sc", "2g", 0, 0, 0.1986], ["Sc", "2g", 0, 0, 0.3965], ["Zr", "1d", 0.5, 0.5, 0.5], ["In", "2h", 0.5, 0.5, 0.0988], ["In", "2h", 0.5, 0.5, 0.2955]], "relaxed_in": "r²SCAN", "starting_structure": "a calculated one from the Alexandria database"}, "ground_state": {"method": "r²SCAN", "program": "dft", "energy_above_hull_meV_per_atom": 49, "magnetic_order": "ferrimagnetic", "kind_of_order_is_decided_in_this_method": false}, "notes_on_the_results": {"notes": ["The anisotropy is not settled, since the spins' response to spin–orbit coupling could not be solved.", "The remaining notes are on the crystal's structure and ground state.", "The magnetic order is undecided, since the lowest states are too close to rank with confidence."]}, "run_times": {"this_calculation": ["r²SCAN single point with force-theorem magnetic anisotropy, stopped by an error (10 atoms, 162 k-points, spin-polarised): 34 s on 16 vCPUs (AMD EPYC)."]}}